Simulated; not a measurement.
{"formula": "Sr2YCu2GaO7", "space_group": "Ima2", "property": "surface energy and band edges", "of": {"face": "(3 0 1)", "terminations": ["O (out of SrO3), with CuGa at 0.71 Å and O at 1.35 Å beneath it as cut", "Cu, with SrO2 (out of SrO3) at 1.01 Å and YO at 1.27 Å beneath it as cut"]}, "method": {"name": "r²SCAN on a slab, with HSE06 for the band edges that are marked so", "program": "dft", "known_error": "We haven't tested such a face's values against measurement."}, "notes": ["The slab was started in the crystal's magnetic order, and no other was tried at the face.", "The surface stress is rough: in our test on one face of a metal, it went from 0.8 to 1.9 N/m with the mesh and the thickness.", "The moments are sizes, for each element's outermost atoms, however deep those lie. Each is within a sphere whose radius is about 0.4 of its atom's shortest bond, so a change in that bond at the face changes the value by that alone.", "The cut isn't flat, but goes round some atoms.", "The cut breaks 14.4 Sr–O (2.46 to 3.10 Å), 6.5 Cu–O (1.92 to 2.41 Å), 5.2 Y–O (2.36 to 2.43 Å) and 1.3 Ga–O (1.90 Å) bonds per nm², for the two new faces together.", "The slab's two sides differ, so its energy and stress are their means, and any pair of numbers is in the order of the terminations.", "The slab's atoms weren't shaken in DFT, so any distortion that orders the orbitals at the face may have been missed. In our tests with a U on six faces whose ions have a choice of orbitals, shaking lowered two surface energies, by 12 and 23%.", "The slab is bare and stoichiometric. A learned potential (PET-OMat) chose its cut and starting positions, from which r²SCAN relaxed it, with its middle held. A reconstruction may have been missed.", "The remaining notes are on the crystal's structure and ground state.", "r²SCAN can choose the wrong magnetic order, or give one to a crystal that really has none."], "caution": "Some of these results are doubtful; see the notes after them.", "values": {"mean_surface_energy_J_per_m2": 1.31, "ionisation_energy_eV": null, "electron_affinity_eV": null, "mean_tensile_surface_stress_averaged_over_directions_N_per_m": 0.5, "outer_atoms_move_out_from_slab_middle_A": [{"O": -0.39}, {"Cu": -0.68}], "moment_within_spheres_of_topmost_atoms_μB": [{"Cu": 0.33}, {"Cu": 0.13}], "their_moment_within_spheres_in_the_crystal_μB": [{"Cu": 0.5}, {"Cu": 0.5}]}, "structure": {"cell": {"a": 22.901, "b": 5.462, "c": 5.369}, "sites": [["Sr", "8c", 0.1508, 0.0151, 0], ["Y", "4a", 0, 0, 0.0025], ["Cu", "8c", 0.0713, 0.5007, 0.0029], ["Ga", "4b", 0.25, 0.5699, 0.96], ["O", "4b", 0.25, 0.617, 0.6096], ["O", "8c", 0.062, 0.2466, 0.2497], ["O", "8c", 0.0644, 0.7474, 0.2556], ["O", "8c", 0.176, 0.0416, 0.5241]], "relaxed_in": "r²SCAN", "starting_structure": "a calculated one from the Materials Project", "slab": {"atoms": 130, "thickness_A": 22.0, "surface_cell": {"a": 5.46, "b": 14.26, "gamma": 101.0}}}, "ground_state": {"method": "r²SCAN", "program": "dft", "energy_above_hull_meV_per_atom": 0, "magnetic_order": "antiferromagnetic"}, "notes_on_the_results": {"notes": ["Once relaxed, the slab seems to have an electric field inside, which tilts its levels from one face to the other. So its levels are unreliable, and aren't given as values.", "The slab has no gap. That may be because its faces have states of their own or charge passes between them, but also because its d or f electrons have filled other orbitals than in the crystal, so all its values are doubtful.", "Another cut of this face, which the learned potential puts about as low or lower, wasn't calculated to the end or failed a check.", "The remaining notes are on the crystal's structure and ground state.", "Without a U, the gap in r²SCAN of a compound with moments on an open d shell can be several times too narrow."]}, "run_times": {"this_property": ["The learned potential PET-OMat, first guess at the structure, which DFT may not use (26 atoms): 9 s on 4 vCPUs (AMD EPYC).", "The learned potential PET-OMat, screening and relaxations of candidate slabs, 7 runs: from 68 s (at most 96 atoms, 1 face) to 9.8 min (at most 200 atoms, 8 faces) on 16 vCPUs, summing to 21 min.", "r²SCAN single point, 30 runs (spin-polarised): from 28 s (26 atoms, 108 k-points) to 24 min (104 atoms, 32 k-points, cell with vacuum) on 16 vCPUs, summing to 3.2 h.", "r²SCAN single point, 7 runs (spin-polarised, cell with vacuum): from 14 min to 50 min (both of those: 130 atoms, 40 k-points) on 32 vCPUs (Intel Xeon), summing to 3.1 h.", "r²SCAN relaxation in a fixed cell, 6 runs (spin-polarised, cell with vacuum): from 2.3 min (78 atoms, 10 k-points, 7 steps) to 12 min (104 atoms, 15 k-points, 5 steps) on 16 vCPUs, summing to 41 min.", "r²SCAN relaxation in a fixed cell, 3 runs (spin-polarised, cell with vacuum): from 18 min (130 atoms, 21 k-points, 6 steps) to 26 min (156 atoms, 15 k-points, 5 steps) on 32 vCPUs (Intel Xeon), summing to 63 min.", "HSE06 single point with band energies (26 atoms, 25 k-points, bands at 5 k-points, spin-polarised): 88 s on 16 vCPUs (AMD EPYC).", "r²SCAN single point with band energies (26 atoms, 25 k-points, bands at 1 k-point, spin-polarised): 47 s on 4 vCPUs (Intel Xeon).", "r²SCAN single point with band energies (156 atoms, 32 k-points, bands at 17 k-points, spin-polarised, cell with vacuum): 38 min on 32 vCPUs (Intel Xeon).", "r²SCAN single point with band energies (26 atoms, 64 k-points, bands at 1 k-point, spin-polarised): 16 s on 16 vCPUs (AMD EPYC).", "HSE06 single point, 2 runs (78 atoms, 8 k-points, spin-polarised, cell with vacuum): 20 to 22 min each on 16 vCPUs (AMD EPYC).", "HSE06 single point (104 atoms, 6 k-points, spin-polarised, cell with vacuum): 22 min on 32 vCPUs (Intel Xeon).", "Together these used 242 vCPU-hours.", "These runs were for 8 cuts of its faces together."]}}